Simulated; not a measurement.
{"property": "adsorption energy", "adsorbate": "Ta(NMe2)5", "adsorbate_name": "pentakis(dimethylamido)tantalum", "adsorbate_formula": "C10H30N5Ta", "surface": "a free monolayer of MoS₂", "series": ["Adsorption of compounds of Ta on a free monolayer of MoS₂, changing the ligands", "Adsorption of Ta(NMe2)5 on layered materials, changing the material"], "definition": "The energy of the slab with one adsorbate, less those of the relaxed clean slab and the free adsorbate, so that a negative one means binding. It has no zero-point, thermal or spin–orbit term.", "method": "Plane-wave PAW DFT, with a dipole correction and Gaussian smearing of 0.01 eV, extrapolated to none. r²SCAN+rVV10 relaxed the slabs at a cutoff of 570 eV with a shifted 2×2 mesh. rev-vdW-DF2, RPBE-D3, HSE06-D3 and ωB97M-V are self-consistent single points on those structures, at 510 eV (570 for ωB97M-V). D3 is the dftd3 library's, with zero damping for RPBE and Becke–Johnson damping for HSE06. The free adsorbate is in a box, at Γ, relaxed from a conformer that the learned potential OrbMol chose. The DFT code's cutoffs are the middle of a smooth edge, and its single points have its search for lower electronic states. The slab's runs have no spin, and that with the adsorbate was tested for a magnetic state.", "slab": "The sheet has the bulk crystal's lattice, and one atom is held so that it can't drift. Its cell has 32 S and 16 Mo, and one adsorbate on one side, which is 0.72 per nm².", "search": "The learned potential PET-MAD with D3 and another learned potential proposed poses from 240 starts and 48 further moves. DFT took a few steps in 10 trials, and went on to relax 3. The search was for the whole molecule, and didn't look for its reactions, whose products may lie much lower. Starts were put in contact, so a barrier may lie between the gas and a structure here.", "known_errors": "Against 9 measured energies of hydrocarbons, N₂ and CO on graphite or graphene, r²SCAN+rVV10 passed our check. It missed them by 0.01 eV on average (3% of their mean), and changes between like cases by 0.02 eV (7%). The other methods' errors in the energies were 6% in rev-vdW-DF2 and 6% in RPBE-D3. None of those adsorbates had Ta, so this case counts as unchecked. In 76 adsorptions of molecules on silicon and, less often, its oxide and nitride, mostly weak ones, the mean differences from our values corrected to CCSD(T) were 8% (0.05 eV) for r²SCAN+rVV10, 10% for rev-vdW-DF2, 12% for ωB97M-V, 15% for RPBE-D3 and 17% for HSE06-D3. In 70 random cases, two searches that were at least as thorough as this one differed by over 0.05 eV in five (by up to 1.2 eV, or about 50%), and in a sixth only one of them found a minimum with the molecule whole. So a lower structure is missed in a few per cent or more. In 25 cases, 1.3 to 2 times the area moved the energy by 0.02 eV on average (1%), and 0.19 at most. In 27 cases on nine crystalline faces, a slab half as thick again moved it by 0.01 eV on average (1%) and 0.08 at most, but on rutile TiO₂(110) the thickness moved it by up to 0.3 eV (12%).", "adsorption_energy_eV": {"r²SCAN+rVV10": -0.81, "rev-vdW-DF2": -0.77, "RPBE-D3": -0.89, "HSE06-D3": -1.14, "ωB97M-V": -0.97}, "agreement": "The 5 functionals agree on the sign. They span 0.37 eV, or 46% of r²SCAN+rVV10's value.", "log10_of_the_desorption_rate_per_s": {"about": "Only an estimate, which takes the binding energy for the barrier. Its prefactor of 1e16 per second is assumed, and could be off by two or three powers of ten. Each 0.1 eV of error in the energy is about another, and r²SCAN+rVV10 mostly binds too strongly, so the true rate is probably higher, and may lie outside the range. A reaction may come first.", "150 °C": {"r²SCAN+rVV10": 6, "range_over_the_functionals": [2, 7]}, "300 °C": {"r²SCAN+rVV10": 9, "range_over_the_functionals": [6, 9]}}, "in_r²SCAN+rVV10": {"geometry": {"about": "A bond here is a distance within 0.4 Å of the sum of two covalent radii, or 0.3 Å with H.", "binding": "No atom of it is within bonding distance of the surface, and it has no ordinary hydrogen bond.", "pair_that_comes_nearest_to_a_bond_ang": {"adsorbate H to surface S": 2.81}, "height_of_its_lowest_C_over_the_outermost_S_ang": 3.1, "its_most_changed_bonds_free_and_adsorbed_ang": {"Ta–N": [[2.042, 1.977], [1.985, 2.042], [2.026, 2.039], [2.027, 2.038]], "C–N": [[1.445, 1.455], [1.448, 1.439], [1.448, 1.439], [1.444, 1.451]]}, "largest_move_in_the_slab_but_for_H_ang": {"S": 0.01}, "shortest_distance_to_its_periodic_images_ang": 5.29}, "parts_of_the_energy_eV": {"straining_the_slab": 0.0, "straining_the_adsorbate": 0.05, "between_its_periodic_images_without_the_slab": -0.02, "joining_the_two_in_those_shapes": -0.84}, "rVV10's_term_within_the_whole_eV": -0.68, "bader_charges_e": {"net_on_the_adsorbate's_atoms": 0.04}, "dipole_of_the_free_adsorbate_debye": 0.68, "shift_of_the_vacuum_level_on_adsorption_eV": -0.45, "structure": {"about": "In Å, from the slab's nearest atom, with z along the outward normal.", "cell_ang": [[12.693, 0.0, 0.0], [-6.346, 10.992, 0.0], [0.0, 0.0, 27.0]], "adsorbate": ["Ta -2.43 -1.38 4.67", "C -2.28 1.36 3.10", "N -2.74 0.58 4.22", "C -3.69 1.35 5.01", "H -1.80 2.30 3.43", "H -1.56 0.79 2.51", "H -3.11 1.66 2.44", "H -4.08 0.76 5.84", "H -4.54 1.69 4.41", "H -3.21 2.25 5.43", "C -1.26 -1.17 7.47", "N -2.44 -1.38 6.65", "C -3.62 -1.58 7.46", "H -1.37 -0.27 8.10", "H -0.37 -1.04 6.85", "H -1.09 -2.02 8.14", "H -4.50 -1.72 6.84", "H -3.80 -0.72 8.12", "H -3.51 -2.47 8.10", "C -5.10 -2.90 4.45", "N -4.37 -1.69 4.10", "C -5.21 -0.89 3.24", "H -4.50 -3.56 5.08", "H -5.42 -3.47 3.56", "H -6.02 -2.64 5.00", "H -5.57 -1.47 2.38", "H -4.67 -0.02 2.85", "H -6.11 -0.53 3.77", "C 0.24 0.13 4.46", "N -0.50 -1.08 4.11", "C 0.35 -1.89 3.26", "H -0.37 0.79 5.08", "H 0.55 0.69 3.57", "H 1.15 -0.13 5.01", "H 1.25 -2.23 3.79", "H -0.19 -2.76 2.89", "H 0.69 -1.31 2.39", "C -2.57 -4.13 3.11", "N -2.13 -3.35 4.24", "C -1.19 -4.12 5.04", "H -3.28 -3.56 2.51", "H -1.73 -4.42 2.46", "H -3.06 -5.06 3.43", "H -1.67 -5.02 5.44", "H -0.32 -4.46 4.45", "H -0.81 -3.53 5.87"], "nearest_atoms_of_the_slab": ["S 0.00 0.00 0.00", "S -4.75 -2.75 0.00", "S -6.35 0.00 0.00", "S 1.59 -2.75 0.00", "S -3.17 -0.01 0.00", "S -1.58 -2.75 0.00", "S -3.17 -5.50 0.00", "S -1.58 2.74 0.00", "S -4.76 2.74 0.01", "S 0.00 -5.50 0.01", "S -7.93 -2.75 0.01", "S 3.17 0.00 0.00"]}}, "orbital_levels_from_the_vacuum_eV": {"about": "A thin slab's edges differ from a thick crystal's, and may be those of either face. An empty level within 1.2 eV of the vacuum is left out.", "r²SCAN+rVV10": {"clean_slab_over_the_whole_zone": {"highest_filled": -6.16, "lowest_empty": -4.4}, "free_adsorbate": {"highest_filled": -4.47}, "clean_slab_on_the_mesh": {"highest_filled": -6.19, "lowest_empty": -4.34}, "with_the_adsorbate_on_the_mesh": {"highest_filled": -4.45, "lowest_empty": -3.89, "shares_of_those_on_the_adsorbate": [0.99, 0.0]}}, "HSE06": {"clean_slab_over_the_whole_zone": {"highest_filled": -6.38, "lowest_empty": -4.23}, "free_adsorbate": {"highest_filled": -5.08}, "clean_slab_on_the_mesh": {"highest_filled": -6.44, "lowest_empty": -4.16}, "with_the_adsorbate_on_the_mesh": {"highest_filled": -5.02, "lowest_empty": -3.82, "shares_of_those_on_the_adsorbate": [0.99, 0.0]}}}, "runs_below": "They are those on the slab with its adsorbate, and any that ran out of memory. The references' had like inputs, and are left out with their warnings. The first steps were stopped after six on purpose, which the DFT code can call a failure.", "run_times": ["run in the DFT code that needed more memory, 2 runs: 96 to 402 s each on 8 vCPUs (AMD EPYC).", "relaxations with a learned potential, and not DFT (94 atoms): 21 s on one shared H100.", "search for poses with the learned potential PET-MAD-S 1.6.0 and D3 (94 atoms): 1,436 s on 16 vCPUs (AMD EPYC).", "r²SCAN+rVV10 first steps from several poses in the DFT code, 3 runs (94 atoms): 425 to 921 s each on 8 vCPUs (AMD EPYC).", "r²SCAN+rVV10 relaxation, 3 runs (94 atoms): 241 to 1,181 s each on 8 vCPUs (AMD EPYC).", "r²SCAN+rVV10 single point (94 atoms): 679 s on 16 vCPUs (AMD EPYC).", "rev-vdW-DF2 and RPBE single points (94 atoms): 104 s on 8 vCPUs (AMD EPYC).", "HSE06 single point (94 atoms): 22 s on one H200.", "ωB97M-V single point (94 atoms): 57 s on one H200."]}